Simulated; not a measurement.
{"formula": "Sr4ZnIn", "space_group": "P4/mmm", "property": "Bader charges", "method": {"name": "r²SCAN, with Bader's analysis of the density", "program": "our DFT code", "known_error": "In our tests on over 100 crystals, our DFT code's and VASP's mean charges of an element differed by 0.01 e in the median, and by about 0.3 e at most, in perchlorates, where our DFT code's match a calculation with all the electrons."}, "notes": ["Sites are numbered by element in the order of the structure's list, and are given only where an element's atoms differ by 0.05 e or more.", "A Bader charge is not an oxidation state: in a salt it's usually smaller, and in an alloy it also counts how the atoms share the space.", "Our own script averages the atoms' charges, and gives any maximum of the density on a bond between two like atoms of a non-metal or metalloid to those atoms.", "Electrons between the atoms, as in an electride, count as an atom's unless the density has a maximum there."], "values": {"mean_charges_e": {"Sr": 1.01, "Zn": -2.11, "In": -1.95}, "charges_of_unlike_sites_e": {"Sr1": 1.09, "Sr2": 0.93}, "mean_basin_volumes_Å3": {"Sr": 30.3, "Zn": 56.5, "In": 57.4}}, "structure": {"cell": {"a": 4.008, "c": 14.637}, "sites": [["Sr", "2g", 0, 0, 0.3622], ["Sr", "2h", 0.5, 0.5, 0.1268], ["Zn", "1a", 0, 0, 0], ["In", "1d", 0.5, 0.5, 0.5]], "relaxed_in": "r²SCAN", "starting_structure": "a calculated one from the Alexandria database"}, "ground_state": {"method": "r²SCAN", "program": "our DFT code", "energy_above_hull_meV_per_atom": 39, "magnetic_order": "none"}, "run_times": {"this_property": ["Our DFT code, r²SCAN single point with Bader charges (6 atoms, 392 k-points): 19 s on 4 vCPUs (AMD EPYC)."]}}